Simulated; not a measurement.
{"property": "how strain changes a hop's barrier", "host": "In0.5Ga0.5As ordered in (001) planes", "formula": "InGaAs2", "defect": "an interstitial Li", "symbol": "Li_i", "method": "Plane-wave PAW DFT, in a supercell of 256 sites with one k-point away from Γ, Gaussian smearing of 0.01 eV and no symmetry, at 0 K and without vibrations, dispersion or spin–orbit coupling. The starts are the lowest form and the highest saddle of the lowest path for long-range travel that a search with elastic bands had found in r²SCAN, without strain and with an older build. r²SCAN relaxed the atoms to 0.005 eV/Å without strain, and to 0.01 at each strain of the series. The saddle, to twice those forces, came from a minimum-mode search that tested its curvature and order once but not its ends, and was mostly followed by relaxations across that mode and our own Newton steps along it. HSE06 and PBEsol each moved the atoms again, without strain. Each method has its own lattice and elastic constants, and its cutoff's middle is 450 eV in r²SCAN, 390 eV in HSE06 and 390 eV in PBEsol. Each relaxed cell was searched for lower electronic states. A strained one starts from the unstrained structure and magnetic order, so another form may come lower under strain. Dipoles come from the stress less the perfect supercell's, averaged over the defect's own symmetry. Charged formation energies have Kumagai and Oba's correction, with r²SCAN's static permittivity and its slope in the strain. Their dipoles take the band edge's own slope, in place of the program's estimated offset. A barrier is a plain difference of energies.", "known_error": "This kind missed its check against measurements. The main methods missed five measured migration volumes, all small, by 93% of their mean size on average. Only one was in a host with a gap, germanium, where r²SCAN has the right sign but over twice the size. No saddle's anisotropy was checked. A migration volume can depend on the supercell's size, mostly in oxides and Ge. In r²SCAN a larger supercell changed 13 of 77 migration volumes by over 10% and 0.5 Å³, with a median of 19% among those. Ten of them were among the 32 in oxides, and two among the five in Ge.", "definitions": "Strain and stress are positive in tension. The conventional cell's a lies along x and its b in the plane of x and y, and tensors are listed as xx, yy, zz, yz, xz and xy. The elastic dipole is minus the formation energy's slope in the strain, with the atoms' chemical potentials fixed. The relaxation volume is that energy's slope in the pressure, where 1 Å³ is 6.24 meV/GPa. It's the crystal's change of volume at a fixed number of sites. An atom's listed neighbours are only its nearest, and may leave out bonds that are over about a tenth longer. This ordered cell's [1 0 0] is zinc blende's [1 1 0]. A charged defect's values depend on where its electrons go, and have the Fermi level tied to the valence band's top unless they name the conduction band. Where a strain splits either edge, dipoles and slopes take its mean. The barrier is the saddle's energy over the lowest form's, which needn't lie beside it, and leaves out the defect's formation. The migration dipole is the saddle's less the mean over the lowest form's orientations, and a positive migration volume means that pressure raises the barrier. Under biaxial strain the crystal is a film on the named plane with a free face, and under uniaxial stress a bar along the named direction with free sides, both by linear elasticity. Slopes are for the printed orientation under each equivalent plane or direction. The series takes at each sign the one that lowers the energy most, as if the defect could turn, and does so for the form and the saddle separately, so it gives the easiest copy of this hop, which needn't be enough for long-range travel. The barrier's slopes hold only while a strain splits the lowest form's orientations by less than kT.", "notes": ["Another form lay within 0.15 eV of the lowest, and could fall below it under strain.", "Another path's top lay within 0.15 eV of this saddle, and could come lower under strain.", "This charge needn't be the stable one at a given Fermi level.", "Without strain, one such path runs only within one plane, or any equivalent one, and the search found none as low that spreads further."], "host_crystal": {"space_group": "P-4m2", "a_b_c_Å": {"r²SCAN": [4.153, 4.153, 5.922], "HSE06": [4.16, 4.16, 5.926], "PBEsol": [4.144, 4.144, 5.903]}, "volume_per_atom_Å3": {"r²SCAN": 25.54, "HSE06": 25.64, "PBEsol": 25.35}, "bulk_modulus_GPa": {"r²SCAN": 64, "HSE06": 64, "PBEsol": 61}, "elastic_constants_in_r²SCAN_GPa": {"C11": 118, "C12": 25, "C13": 48, "C33": 99, "C44": 46, "C66": 24}, "band_gap_eV": {"r²SCAN": 0.3, "HSE06": 0.61}, "gap_under_pressure_meV_per_GPa": {"r²SCAN": 96.0, "HSE06": 103.9}}, "lowest_form": {"charge": 1, "net_spin_μB": 0, "structure_in_r²SCAN": {"point_group_within_0.04_Å": "-42m", "in_words": "One Li lies between the sites, with 4 As at 2.52 Å and 4 Ga at 2.99 Å.", "nearest_atoms_Å": ["Li 0.00 0.00 0.00", "As 0.00 2.11 -1.39", "As 2.11 0.00 1.39", "As -2.11 0.00 1.39", "As 0.00 -2.11 -1.39", "Ga -2.12 -2.12 0.00", "Ga 2.12 2.12 0.00", "Ga -2.12 2.12 0.00", "Ga 2.12 -2.12 0.00"]}, "Bader_charges_and_volumes_in_r²SCAN": "Li +0.87 e and 3.4 Å³; the perfect host's As -0.80 e and 30.9 Å³; the perfect host's Ga +0.78 e and 17.3 Å³; the perfect host's In +0.83 e and 22.9 Å³", "elastic_dipole_eV": {"r²SCAN": [4.8, 4.8, 2.8, 0.0, 0.0, 0.0], "HSE06": [4.6, 4.6, 2.5, 0.0, 0.0, 0.0]}, "relaxation_volume_Å3": {"r²SCAN": 10.4, "HSE06": 9.8}, "relaxation_volume_with_the_Fermi_level_at_the_conduction_band_Å3": {"r²SCAN": 25.8, "HSE06": 26.5}}, "saddle": {"charge": 1, "net_spin_μB": 0, "structure_in_r²SCAN": {"point_group_within_0.04_Å": "m", "in_words": "One Li lies between the sites, with 3 As at 2.43 to 2.46 Å, 2 Ga at 2.57 Å and 1 In at 2.66 Å.", "nearest_atoms_Å": ["Li 0.00 0.00 0.00", "As -0.98 0.00 2.22", "As 1.14 -2.10 -0.60", "As 1.14 2.10 -0.60", "Ga -0.99 2.21 0.86", "Ga -0.99 -2.21 0.86", "In 1.26 0.00 -2.34"]}, "Bader_charges_and_volumes_in_r²SCAN": "Li +0.86 e and 3.5 Å³", "elastic_dipole_eV": {"r²SCAN": [5.5, 5.9, 3.6, 0.0, -1.3, 0.0], "HSE06": [5.3, 5.7, 3.3, 0.0, -1.2, 0.0]}, "relaxation_volume_Å3": {"r²SCAN": 12.6, "HSE06": 12.0}, "relaxation_volume_with_the_Fermi_level_at_the_conduction_band_Å3": {"r²SCAN": 28.0, "HSE06": 28.6}}, "hop": {"largest_moves_between_its_ends": "Li by (-2.1, 0.0, -1.4) Å", "barrier_eV": {"r²SCAN": 0.52, "HSE06": 0.52, "PBEsol": 0.48}, "migration_dipole_eV": {"r²SCAN": [0.7, 1.1, 0.8, 0.0, -1.3, 0.0], "HSE06": [0.7, 1.1, 0.8, 0.0, -1.2, 0.0], "PBEsol": [0.7, 1.1, 0.8, 0.0, -1.2, 0.0]}, "migration_volume_Å3": {"r²SCAN": 2.2, "HSE06": 2.2, "PBEsol": 2.2}, "slopes_of_the_barrier": {"meV_per_%_of_biaxial_strain": {"(0 0 1)": {"r²SCAN": -11, "HSE06": -10, "PBEsol": -10}}, "meV_per_%_of_strain_under_uniaxial_stress": {"[1 0 0]": {"r²SCAN": -3, "HSE06": -3, "PBEsol": -2}, "[0 1 0]": {"r²SCAN": -7, "HSE06": -7, "PBEsol": -7}}}, "classical_rates_with_an_assumed_prefactor_of_1e13_per_s": {"at_400_°C": {"log10_of_hops_per_s": {"r²SCAN": 9.1, "HSE06": 9.1, "PBEsol": 9.4}, "factor_at_1_GPa_of_pressure": {"r²SCAN": 0.79, "HSE06": 0.79, "PBEsol": 0.79}, "range_of_the_methods_in_decades": 0.3}}}, "agreement_of_the_methods": "Each of the defect's volumes and slopes has 2 to 3 methods. Of the 6 that aren't close to zero, they agree on every sign, and their range is a median 4% of the largest size.", "series_in_r²SCAN": {"hydrostatic_pressure": {"volume_change_%": [-1.5, 0.0, 1.5], "pressure_GPa": [1.0, 0.0, -0.92], "lowest_form": {"mean_distance_from_Li_to_its_4_nearest_As_Å": [2.513, 2.524, 2.536]}, "saddle": {"mean_distance_from_Li_to_its_3_nearest_As_Å": [2.44, 2.451, 2.463]}, "barrier_eV": [0.535, 0.522, 0.509]}, "biaxial_strain_on_(0 0 1)": {"strain_%": [-2.0, -1.0, 0.0, 1.0, 2.0], "stress_GPa": [-2.09, -1.0, 0.0, 0.94, 1.8], "volume_change_per_unit_strain": 1.04, "lowest_form": {"mean_distance_from_Li_to_its_4_nearest_As_Å": [2.508, 2.516, 2.524, 2.533, 2.541]}, "saddle": {"mean_distance_from_Li_to_its_3_nearest_As_Å": [2.43, 2.443, 2.451, 2.46, 2.469]}, "barrier_eV": [0.541, 0.532, 0.522, 0.51, 0.498]}, "uniaxial_stress_along_[1 0 0]_unless_another_is_named": {"strain_%": [-1.0, 0.0, 1.0], "stress_GPa": [-0.98, 0.0, 0.93], "volume_change_per_unit_strain": 0.51, "lowest_form": {"mean_distance_from_Li_to_its_4_nearest_As_Å": [2.52, 2.524, 2.529]}, "saddle": {"direction": ["[1 0 0]", null, "[0 1 0]"], "mean_distance_from_Li_to_its_3_nearest_As_Å": [2.45, 2.451, 2.459]}, "barrier_eV": [0.525, 0.522, 0.515]}}, "run_times": ["r²SCAN relaxation and search for lower states of the perfect supercell, in the DFT code (256 atoms): 312 s on 32 vCPUs (AMD EPYC).", "r²SCAN relaxation and search for lower states, in the DFT code (257 atoms): 472 s on 32 vCPUs (AMD EPYC).", "r²SCAN relaxations and searches for lower states under strain of the perfect supercell, in the DFT code, 4 runs (256 atoms): 576 to 941 s each on 32 vCPUs (AMD EPYC).", "r²SCAN relaxations and searches for lower states under strain, in the DFT code (257 atoms): 3,410 s on 32 vCPUs (AMD EPYC).", "r²SCAN saddle search and search for lower states, in the DFT code (257 atoms): 1,760 s on 32 vCPUs (AMD EPYC).", "r²SCAN saddle searches and searches for lower states under strain, in the DFT code (257 atoms): 3,470 s on 32 vCPUs (AMD EPYC).", "HSE06 relaxation and search for lower states of the perfect supercell, in the DFT code (256 atoms): 104 s on one H200.", "HSE06 relaxation and search for lower states, in the DFT code (257 atoms): 108 s on one H200.", "HSE06 saddle search and search for lower states, in the DFT code (257 atoms): 110 s on one H200.", "PBEsol relaxation and search for lower states of the perfect supercell, in the DFT code (256 atoms): 207 s on 32 vCPUs (AMD EPYC).", "PBEsol relaxation and search for lower states, in the DFT code (257 atoms): 354 s on 32 vCPUs (AMD EPYC).", "PBEsol saddle search and search for lower states, in the DFT code (257 atoms): 460 s on 32 vCPUs (AMD EPYC)."]}